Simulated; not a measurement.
{"formula": "MgIr2Si2", "space_group": "P4/nmm", "property": "relaxed structure and formation energy", "method": {"name": "r²SCAN", "program": "our DFT code", "known_error": "On alloys and other crystals with few anions or none in our tests, it missed measured formation enthalpies by 0.05 eV per atom and volumes by 1.5% on average. Its competing phases and elements may have used one too. Put on one zero, their energies agreed within 0.13 meV per atom in nine of ten, but about one magnetic run in fifty ended in another state."}, "notes": ["A learned potential took the relaxation's first steps, and DFT finished it. No distortion of lower symmetry was looked for, except any that an order of spins or orbitals brings, so the crystal may be unstable against one.", "The values with spin–orbit coupling rest on a further run, with no atom moved. All the others leave it out. In our tests on six compounds, our DFT code and VASP differed by 0.01 eV per atom on average in the coupling's effect on the formation energy.", "The hull is built from a list of measured and predicted phases of these elements, in the same method. Most of those were relaxed by a learned potential and then loosely by DFT, which in a few left the potential's cell as it was.", "In our tests the cohesive energies of 22 transition metals missed by 0.4 eV per atom on average, and a compound carries its elements' errors in proportion.", "The states at the Fermi level are averaged over about 0.1 eV.", "A label such as Ir1 counts that element's sites, in the structure's order.", "The formation energy is relative to hcp Mg, fcc Ir and diamond Si."], "structure": {"origin_choice": 2, "cell": {"a": 3.928, "c": 10.199}, "sites": [["Mg", "2c", 0.25, 0.25, 0.242], ["Ir", "2a", 0.75, 0.25, 0], ["Ir", "2c", 0.25, 0.25, 0.6373], ["Si", "2b", 0.75, 0.25, 0.5], ["Si", "2c", 0.25, 0.25, 0.8694]], "relaxed_in": "r²SCAN", "before_relaxation": {"source": "a calculated one, made by putting other elements into a structure from the Materials Project or the Crystallography Open Database and relaxing it with the learned potential PET-OMat", "space_group": "P4/nmm", "origin_choice": 2, "cell": {"a": 3.955, "c": 10.267}, "sites": [["Mg", "2c", 0.25, 0.25, 0.2408], ["Ir", "2a", 0.75, 0.25, 0], ["Ir", "2c", 0.25, 0.25, 0.6375], ["Si", "2b", 0.75, 0.25, 0.5], ["Si", "2c", 0.25, 0.25, 0.8697]]}}, "values": {"formation_energy_eV_per_atom": -0.72, "energy_above_hull_meV_per_atom": 27, "cohesive_energy_eV_per_atom": 5.78, "band_gap_eV": 0.0, "states_at_fermi_level_per_eV_per_atom": 0.26, "unenhanced_sommerfeld_coefficient_mJ_per_K2_per_mol_of_atoms": 0.61, "density_g_per_cm3": 9.81, "volume_Å3_per_atom": 15.74, "magnetic_order": "none", "formation_energy_with_spin_orbit_eV_per_atom": -0.703, "band_gap_with_spin_orbit_eV": 0.0, "states_at_fermi_level_with_spin_orbit_per_eV_per_atom": 0.25, "dimensions_of_bonding": 3, "is_polar": false, "nearest_neighbours_Å": {"Ir–Si": 2.37, "Mg–Si": 3.0}, "neighbours": {"Mg": "8 Si (4 at 3.00 and 4 at 3.28 Å) and 8 Ir (4 at 3.04 and 4 at 3.15 Å) [1 more Si at 3.80 Å]", "Ir1": "4 Si at 2.37 Å, 4 Ir at 2.78 Å and 4 Mg at 3.15 Å", "Ir2": "5 Si (1 at 2.37 and 4 at 2.41 Å) and 4 Mg at 3.04 Å", "Si1": "4 Ir at 2.41 Å, 4 Si at 2.78 Å and 4 Mg at 3.28 Å", "Si2": "5 Ir at 2.37 Å and 4 Mg at 3.00 Å"}, "shortest_distances_of_other_pairs_Å": {"Mg–Mg": 3.93}, "lowest_mixture_of_other_formulas": [{"formula": "MgIrSi", "space_group": "Pnma", "share_of_atoms": 0.6, "formation_energy_eV_per_atom": -0.757, "structure_is_from": "OQMD"}, {"formula": "IrSi", "space_group": "Pnma", "share_of_atoms": 0.4, "formation_energy_eV_per_atom": -0.731, "structure_is_from": "the Materials Project"}], "energy_above_that_mixture_meV_per_atom": 27}, "notes_on_the_results": {"notes": ["Learned potentials relaxed some other structures of this formula and put them higher, and DFT didn't calculate them. The nearest is in space group P2_1/c, and is estimated to lie about 150 meV per atom higher.", "The relaxed crystal is itself among the listed phases, one from Alexandria.", "No lower state came from starting with parallel spins."]}, "run_times": {"relaxation_and_ground_state": ["The learned potential PET-MAD, first guess at the structure, which DFT may not use (10 atoms): 13 s on 4 vCPUs (AMD EPYC).", "Our DFT code, r²SCAN single point, 5 runs (10 atoms): from 8 s (196 k-points, light settings) to 17 s (196 k-points, spin-polarised, light settings) on 4 vCPUs (AMD EPYC), summing to 63 s.", "Our DFT code, r²SCAN relaxation (10 atoms, 256 k-points, 6 steps): 9 s on 16 vCPUs (AMD EPYC).", "Our DFT code, r²SCAN single point with band energies (10 atoms, 294 k-points, bands at 149 k-points): 10 s on 16 vCPUs (AMD EPYC).", "Our DFT code, r²SCAN single point with density of states (10 atoms, 128 k-points, 1,024-point k-mesh for the density of states): 22 s on 4 vCPUs (AMD EPYC).", "Our DFT code, r²SCAN+SOC single point with density of states (10 atoms, 128 k-points, 1,024-point k-mesh for the density of states): 23 s on 16 vCPUs (AMD EPYC).", "Together these used 18 vCPU-minutes."]}}